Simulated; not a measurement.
{"film": "amorphous In–Ga–Zn oxide (In:Ga:Zn = 1:3:6)", "defect": "an oxygen vacancy", "method": "Plane-wave PAW DFT in VASP 6.6.1, with the potentials In_d, Ga_d_GW, Zn, O and H, at 450 eV, in a periodic amorphous cell of about 72 metal atoms, made self-consistent at the one k-point (¼, ¼, ¼). Each run begins with a rough one in PBEsol, which in a charged cell gives a BRMIX warning, as it starts from neutral atoms. Every run is a single point at a structure that r²SCAN relaxed in our DFT code, in a cell that a learned potential had quenched. A defect's structure is a minimum from a search about one site. It needn't be the lowest there, nor its charge the stable one. The cell has one defect for about 100 O, and a uniform background cancels any charge. Its O are matched to the perfect film's by the least movement, which also names any vacant site, and a distance from the defect is from the nearest of that site and its H. r²SCAN and LAK are meta-GGAs, and HSE06 is a screened hybrid. A quadrupole coupling, as NMR sees it, is C_Q = eQV_zz/h, where V_zz is the largest principal value in size of the electric field gradient at the nucleus, with the atoms at rest and no spin. η is that tensor's asymmetry, from 0 to 1, and near 1 the sign of C_Q means little. Q is 2.85783 for ²H, −25.58 for ¹⁷O, 772 for ¹¹⁵In, 107 for ⁷¹Ga and 122 for ⁶⁷Zn, in mb (Pyykkö, Mol. Phys. 116, 1328, 2018), the last good to 8%. The cores are frozen, so their polarisation is left out. The atoms described are any H, any hydroxyl's O, the nearest metal to any H on metal and, where electrons are trapped, the nearby metal or pair of metals whose spheres gain most s electrons in r²SCAN. Beside an H, those must also match the metals that hold the electrons in our DFT code. If that leaves no O or no metal, the most changed one is added, which is that within 4 Å whose 1s level the defect moves most, up or down. In, Ga and Zn count as bonded to O within 2.65, 2.35 and 2.5 Å, and to H within 2.45, 2.2 and 2.25, and H to O within 1.3.", "film's_making": "The film is modelled by 8 cubic, periodic and stoichiometric cells of 154 atoms, with no surface and no hydrogen of their own. A learned potential cooled each from a melt, at 10 K/ps from 1,900 to 700 K, at no pressure. r²SCAN relaxed the cells to zero pressure, though a cube keeps a shear stress of about 1 GPa, and aged them: it put a vacancy (neutral, and +2) or a proton at each O, or a hydride beside each metal atom, relaxed, undid that and relaxed again, and kept any form that was over 0.04 eV lower with no O–O or metal–metal bond. A wider search can still find lower ones. A sputtered or ALD film isn't made so, and its structure may differ.", "known_errors": "Against PySCF's r²SCAN with all electrons in 11 small molecules, the gradients at In, Ga and Zn were on average 10 to 12% too small with the usual potentials, and 2 to 4% with semicore ones, which free the next s and p shells. With either they were about 4% too small at O, and 3% too large at H. In four cells of amorphous InGaZnO₄, semicore potentials raised In's by 10%, Ga's by 9% and Zn's by 4%. No value here is corrected for that. In five defects' cells with the usual potentials, a cutoff of 600 eV or four k-points moved an element's in r²SCAN by under 1% on average. No larger cell was tried, and no second code has repeated a film.", "lab_check": "Against seven measured couplings of Zn, Ga and O in crystalline oxides and hydroxides, r²SCAN's median miss was 20%, which misses our bar of 15%, LAK's 20% and HSE06's 18%. r²SCAN's were 20 to 26% too small at three Ga, 43% at the one Zn, and up to 17% too large at three O. With semicore potentials, which we tried afterwards, its median miss was 18%. We found none at In or H, or in a film.", "series": "Quadrupole couplings: oxygen vacancies in amorphous In–Ga–Zn oxide (In:Ga:Zn = 1:3:6)", "cell": {"name": "cell 8, site 132", "atoms_with_no_defect": "In7 Ga21 Zn42 O84", "side_Å": 12.48, "film's_density_g/cm³": 5.44}, "charge": "+2", "metals_about_the_vacant_site_in_the_perfect_film": "GaZn3", "atoms_within_4_Å_of_the_defect_or_described_below,_by_their_numbers_in_this_cell,_xyz_in_Å": "the vacant site: 0.00 0.00 0.00; Zn 29: 0.45 1.94 -0.39; Zn 39: -2.37 -0.28 0.63; O 139: 2.46 -0.35 0.10; O 97: -1.64 -1.93 -0.21; O 135: -0.07 2.21 1.52; Zn 36: -0.97 -1.59 -2.04; Zn 48: 2.13 -0.70 -1.73; O 115: -0.97 2.08 -1.74; O 99: 1.59 1.15 -2.14; Ga 14: 2.14 -1.15 1.69; O 136: 0.59 -2.01 2.09; O 124: -2.01 -0.10 2.41; O 127: 0.91 -1.98 -2.52; O 117: -1.15 -0.13 -3.28; O 83: -3.38 0.34 -0.84; In 2: -0.46 -3.36 0.90; Ga 15: 0.98 1.67 2.93; Zn 32: -2.49 1.07 -2.40; O 107: 2.10 0.19 2.95; O 75: 2.16 3.00 -0.23; Zn 63: 0.12 1.48 -3.42", "about_this_form": ["The film doesn't go back once this defect is undone, so its changes include a lasting rearrangement."], "nuclei": [{"nucleus": "¹⁷O of atom 97", "is": "the most changed O within 4 Å", "neighbours_(and_how_many_O_each_metal_has)": "Ga at 1.93 Å (4 O), Zn at 1.97 Å (4 O), Zn at 1.99 Å (3 O), In at 2.16 Å (5 O)", "from_the_defect_Å": 2.54, "in_the_perfect_film": "Ga at 1.87 Å (4 O), Zn at 2.01 Å (4 O), Zn at 2.06 Å (4 O), In at 2.15 Å (5 O)", "moved_from_there_Å": 0.25, "in_the_perfect_film_in_r²SCAN": {"C_Q_MHz": 2.58, "η": 0.59}, "C_Q_MHz": {"r²SCAN": 1.76, "LAK": 1.75, "HSE06": 1.81}, "η": {"r²SCAN": 0.77, "LAK": 0.8, "HSE06": 0.74}}, {"nucleus": "⁶⁷Zn of atom 39", "is": "the most changed metal within 4 Å", "neighbours": "O at 1.83, 1.89 and 1.99 Å; nearest metal Zn at 2.82 Å", "from_the_defect_Å": 2.47, "in_the_perfect_film": "O at 1.88, 1.97, 2.05 and 2.06 Å; nearest metal Zn at 2.75 Å", "moved_from_there_Å": 0.4, "in_the_perfect_film_in_r²SCAN": {"C_Q_MHz": 24.1, "η": 0.91}, "C_Q_MHz": {"r²SCAN": 48.8, "LAK": 49.5, "HSE06": 50.0}, "η": {"r²SCAN": 0.69, "LAK": 0.66, "HSE06": 0.75}}], "other_atoms_within_4_Å": {"columns": "the atom (and its neighbours), its distance from the defect in Å, C_Q in MHz in the perfect film in r²SCAN, the same here in r²SCAN, LAK and HSE06, and η here in r²SCAN", "rows": ["Zn 29 (4 O) 2.03 16.1 35.9 36.7 36.2 0.33", "O 139 (GaZn2, was GaZn3) 2.49 2.57 4.03 3.72 4.21 0.38", "O 135 (InGaZn) 2.68 5.39 6.34 6.08 6.49 0.33", "Zn 36 (4 O) 2.76 -17.8 24.7 25.1 25.1 0.69", "Zn 48 (4 O) 2.84 -15.4 -13.3 -13.4 -13.8 0.39", "O 115 (Zn4) 2.88 -2.39 -3.26 -3.18 -3.31 0.38", "O 99 (GaZn3, was GaZn2) 2.90 4.60 -2.65 -2.57 -2.75 0.46", "Ga 14 (4 O) 2.96 10.3 -13.5 -13.5 -14.1 0.39", "O 136 (InGaZn) 2.96 3.94 4.33 4.10 4.45 0.65", "O 124 (Zn3) 3.14 5.22 5.23 4.96 5.37 0.48", "O 127 (GaZn3) 3.34 -3.04 2.17 -2.15 2.25 0.98", "O 117 (Zn4) 3.48 1.01 -1.61 -1.59 -1.64 0.48", "O 83 (GaZn2) 3.50 5.34 5.83 5.51 5.97 0.40", "In 2 (5 O) 3.50 219 250 247 263 0.93", "Ga 15 (4 O) 3.51 19.8 -17.8 -17.8 -18.6 0.99", "Zn 32 (4 O) 3.62 14.5 15.7 16.0 16.1 0.16", "O 107 (InGa2) 3.62 5.36 5.16 4.84 5.36 0.29", "O 75 (Ga2Zn2) 3.70 1.46 1.06 1.06 1.09 0.79", "Zn 63 (4 O) 3.73 -19.9 -20.7 -21.0 -21.7 0.83"]}, "run_times": ["r²SCAN ground state, with core levels and field gradients, in VASP, 2 runs (153 to 154 atoms): 494 to 616 s each on 16 vCPUs (AMD EPYC).", "LAK ground state, with core levels and field gradients, in VASP (153 atoms): 811 s on 16 vCPUs (Intel Xeon).", "HSE06 ground state, with core levels and field gradients, in VASP (153 atoms): 3,381 s on 16 vCPUs (Intel Xeon)."]}